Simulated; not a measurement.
{"formula": "Ta4Co2C", "space_group": "Fd-3m", "property": "magnetocrystalline anisotropy and orbital moments", "method": {"name": "r²SCAN with spin–orbit coupling, by second variation with a local stand-in for r²SCAN's exchange–correlation kernel in the spins' response", "program": "dft", "known_error": "We haven't tested its orbital moments against measurements."}, "notes": ["Orbital moments are means over a site's atoms, within atomic spheres, in second variation, and positive where parallel to the atom's spin.", "The finest k-mesh has 125 points, with 212 empty bands and a smearing of 0.1 eV.", "An element's sites are numbered as they come in the structure.", "The remaining notes are on the crystal's structure and ground state.", "r²SCAN puts the magnetic metals Cr, Fe and Co too low in energy beside many of their compounds, so one that has been made can seem unstable, most of all where that element is among its competing phases.", "r²SCAN can give a metal moments that are too large, or that the real one lacks, and can choose the wrong order."], "structure": {"origin_choice": 2, "cell": {"a": 11.626}, "sites": [["Ta", "16c", 0, 0, 0], ["Ta", "48f", 0.4389, 0.125, 0.125], ["Co", "32e", 0.2074, 0.2074, 0.2074], ["C", "16d", 0.5, 0.5, 0.5]], "relaxed_in": "r²SCAN", "starting_structure": "a calculated one from the Materials Project"}, "values": {"anisotropy_constant_MJ_per_m3": null, "spin_magnetisation_T": 0.39, "orbital_moments_μB": {"spins along a": {"Ta1": 0.006, "Ta2": -0.032, "Co": 0.119}}}, "ground_state": {"method": "r²SCAN", "program": "dft", "energy_above_hull_meV_per_atom": 22, "magnetic_order": "ferromagnetic"}, "notes_on_the_results": {"notes": ["Spin–orbit coupling is added to the collinear state by second variation. In r²SCAN the spin moments within atomic spheres are Ta1 −0.04, Ta2 0.12, Co 1.39 μB.", "The crystal and its order are cubic, so to second order in the coupling no direction is favoured. The fourth-order constant that is left isn't calculated. In a metal it is usually some hundredths of a MJ/m³, but can be much more where an atom has a large orbital moment."]}, "run_times": {"this_property": ["r²SCAN single point with force-theorem magnetic anisotropy (28 atoms, 5×5×5 k-mesh, spin-polarised): 89 s on 16 vCPUs (AMD EPYC)."]}}